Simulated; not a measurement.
{"formula": "LiSrAl3N4", "space_group": "P-1", "property": "relaxed structure and ground state", "method": {"name": "optB88-vdW", "program": "VASP 6.6.1", "in_general": "The crystal is relaxed with density functional theory in VASP, a plane-wave PAW code, using optB88-vdW, a nonlocal van der Waals functional, with spin. DFT starts from a learned potential's guess (PET-MAD or PET-OMat) where that lies near the starting structure, and from the starting structure too where the guess goes far. A few collinear magnetic orders are tried wherever a moment survives, and the relaxation keeps the starting symmetry unless such an order lowers it. All this is at 0 K, for perfectly ordered crystals, without zero-point energy, spin–orbit coupling or a Hubbard U. VASP gives the energies, forces and stresses, and our own optimiser moves the atoms and the cell, with the stress corrected for the finite cutoff."}, "structure": {"cell": {"a": 5.862, "b": 7.5, "c": 9.954, "alpha": 83.67, "beta": 76.85, "gamma": 79.6}, "sites": [["Li", "2i", 0.0322, 0.1742, 0.3878], ["Li", "2i", 0.2907, 0.3196, 0.8553], ["Sr", "2i", 0.4763, 0.1158, 0.1285], ["Sr", "2i", 0.4955, 0.3662, 0.3728], ["Al", "2i", 0.031, 0.9387, 0.1247], ["Al", "2i", 0.0525, 0.4542, 0.6235], ["Al", "2i", 0.0629, 0.7028, 0.8671], ["Al", "2i", 0.3203, 0.0569, 0.6002], ["Al", "2i", 0.325, 0.5599, 0.1019], ["Al", "2i", 0.3311, 0.7921, 0.3526], ["N", "2i", 0.1158, 0.4168, 0.2204], ["N", "2i", 0.1274, 0.1451, 0.9955], ["N", "2i", 0.1504, 0.6328, 0.4718], ["N", "2i", 0.1582, 0.9087, 0.7385], ["N", "2i", 0.3029, 0.7913, 0.167], ["N", "2i", 0.3311, 0.2952, 0.6441], ["N", "2i", 0.3377, 0.0241, 0.411], ["N", "2i", 0.3485, 0.5682, 0.9074]], "relaxed_in": "optB88-vdW", "starting_structure": "a calculated one from the Materials Project", "before_relaxation": {"space_group": "P-1", "cell": {"a": 5.885, "b": 7.531, "c": 9.998, "alpha": 83.58, "beta": 76.82, "gamma": 79.55}, "sites": [["Li", "2i", 0.0327, 0.1745, 0.3875], ["Li", "2i", 0.2906, 0.3201, 0.8559], ["Sr", "2i", 0.4762, 0.1165, 0.1283], ["Sr", "2i", 0.4975, 0.3653, 0.3737], ["Al", "2i", 0.0309, 0.9382, 0.1246], ["Al", "2i", 0.052, 0.4543, 0.6234], ["Al", "2i", 0.0642, 0.7037, 0.867], ["Al", "2i", 0.3211, 0.0572, 0.6], ["Al", "2i", 0.3244, 0.559, 0.1023], ["Al", "2i", 0.3319, 0.7915, 0.3521], ["N", "2i", 0.1137, 0.4163, 0.2202], ["N", "2i", 0.1263, 0.1449, 0.9961], ["N", "2i", 0.1512, 0.6319, 0.4711], ["N", "2i", 0.1591, 0.9097, 0.7389], ["N", "2i", 0.302, 0.7906, 0.1673], ["N", "2i", 0.3308, 0.2953, 0.644], ["N", "2i", 0.338, 0.0226, 0.4116], ["N", "2i", 0.3492, 0.5691, 0.9077]]}}, "values": {"volume_Å3_per_atom": 11.61, "density_g_per_cm3": 3.68, "formation_energy_eV_per_atom": -1.41, "band_gap_eV": 3.02, "least_direct_gap_eV": 3.21, "magnetic_order": "none"}, "notes_on_the_results": {"notes": ["Relaxed LiSrAl₃N₄: space group P-1, 36 atoms in the primitive cell, 11.61 Å³ per atom, 3.68 g/cm³", "Neighbours: Li1 and Li2 have 4 N (3 at 1.98 to 2.10 and 1 at 2.35 to 2.37 Å) [LiN₄, with angles of 88 to 122°]. Sr1 and Sr2 have 8 N at 2.64 to 2.99 Å [SrN₈ cube]. Al1 and Al4 have 4 N at 1.87 to 1.98 Å and 2 Al at 2.63 to 2.66 Å [AlN₄, with angles of 93 to 120°]. Al2, Al3, Al5 and Al6 have 4 N at 1.88 to 1.98 Å and 1 Al at 2.64 to 2.66 Å [AlN₄, with angles of 93 to 119°]. N1 and N5 have 3 Al at 1.87 to 1.90 Å, 1 Li at 2.35 to 2.37 Å and 2 Sr at 2.76 to 2.99 Å. N2, N3, N4, N6, N7 and N8 have 3 Al at 1.87 to 1.98 Å, 1 Li at 1.98 to 2.10 Å and 2 Sr at 2.64 to 2.89 Å. The shortest Li–Al distance is 2.71 Å, Sr–Al 3.11 Å, Sr–Sr 3.18 Å, Li–Sr 3.23 Å and Li–Li 3.26 Å.", "Formation energy: −1.410 eV per atom, from bcc Li (space group Im-3m), fcc Sr (space group Fm-3m), fcc Al (space group Fm-3m) and N₂ molecules.", "Magnetism: no moments survive from a start with parallel spins.", "Band gap (optB88-vdW): 3.02 eV, indirect, from a point near k = (0.13, 0.33, 0.5) to the zone-boundary point k = (0.5, 0.5, 0.5). The least direct gap is 3.21 eV, at a point near k = (0.22, 0.39, 0.54). Here k is in the reciprocal axes of the conventional cell."]}, "run_times": {"this_calculation": ["The learned potential PET-MAD, first guess at the structure, which DFT may not use (36 atoms): 16 s on 4 vCPUs (AMD EPYC).", "VASP, optB88-vdW single point, 2 runs (36 atoms): 3.6 min (12 k-points, spin-polarised, light settings) and 3.8 min (60 k-points) on 32 vCPUs (Intel Xeon).", "The learned potential PET-OMat, finite-difference Hessian to precondition DFT's relaxation (36 atoms): 20 s on 4 vCPUs (AMD EPYC).", "VASP, optB88-vdW relaxation (36 atoms, 12 k-points, 3 steps): 2.7 min on 32 vCPUs (Intel Xeon).", "VASP, optB88-vdW single point with band energies (36 atoms, 24 k-points, bands at 200 k-points): 10 min on 32 vCPUs (Intel Xeon).", "Together these used 11 vCPU-hours."]}}